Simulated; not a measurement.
{"formula": "Mg2VIr3", "space_group": "Cmmm", "property": "optical response and colour of a metal", "method": {"name": "r²SCAN", "program": "dft", "known_error": "In our tests on 21 metals, its reflectance near 633 nm missed the measured one by 4 percentage points in the median, but by 19 to 28 in copper, TiN and AuAl₂, and in an earlier test by 38 in VN."}, "notes": ["The spectrum is that of independent particles, without local fields or spin–orbit coupling. The free electrons' damping isn't calculated, but taken as 0.1 eV. The transitions between bands are smeared by 0.1 eV, and their lifetimes, which would smooth peaks and dips, are left out.", "A reflectance is a flat surface's at normal incidence, and the colour is that of its mirror reflection in daylight. They and ε are means over polarisations. The film is free-standing and has that mean ε, and the sunlight is AM1.5G. The sphere is far smaller than the wavelength, and a value for a range is a mean over photon energy.", "The lowest plasmon is taken as the first energy at which ε₁ rises through zero with an ε₂ under 2, or under 5 if that zero is sharp. The strongest peak of energy loss can lie far higher. Over 8 eV ε₁ often grazes zero, so the plasmon can be many eV wide, and another zero could have counted. Its energy hasn't been tested against measurement."], "structure": {"cell": {"a": 4.311, "b": 12.937, "c": 6.158}, "sites": [["Mg", "2a", 0, 0, 0], ["Mg", "2d", 0, 0, 0.5], ["Mg", "4i", 0, 0.3333, 0], ["V", "4j", 0, 0.3388, 0.5], ["Ir", "4l", 0, 0.5, 0.2595], ["Ir", "8n", 0, 0.1709, 0.2671]], "relaxed_in": "r²SCAN", "starting_structure": "a guess, made by putting other elements into another crystal's structure, and relaxing or resizing it with learned potentials"}, "values": {"unscreened_plasma_energy_of_free_electrons_eV": 1.93, "least_unscreened_plasma_energy_over_polarisations_eV": 1.3, "polarisation_of_plasmon_and_onset": "along a", "lowest_plasmon_eV": 19.0, "interband_onset_eV": null, "reflectance_percent": {"450 nm": 61, "550 nm": 58, "633 nm": 57, "650 nm": 57}, "permittivity_at_633_nm": {"ε1": 12, "ε2": 32}, "interband_ε2": {"0.5 eV": 54, "0.75 eV": 49, "1 eV": 36, "1.25 eV": 32, "1.5 eV": 37, "2 eV": 33, "3 eV": 27, "5 eV": 9.4}, "colour_CIELAB": {"L*": 81, "a*": 1, "b*": -3, "C*": 3}, "sunlight_absorbed_by_an_opaque_piece_percent": 41, "daylight_through_a_10_nm_film_percent": 13, "width_of_hyperbolic_range_eV": 0.0, "absorption_of_a_small_sphere_in_water_um2_per_um3": {"400 to 700 nm": 8.0, "700 to 1350 nm": 3.1}, "mean_interband_ε2_from_800_to_2500_nm": 41}, "ground_state": {"method": "r²SCAN", "program": "dft", "energy_above_hull_meV_per_atom": 0, "magnetic_order": "none"}, "notes_on_the_results": {"notes": ["The free electrons' plasma energy is 1.93 eV (2.2 along a, 2.1 along b and 1.3 along c). The plasmon is given for light polarised along a, where the crystal conducts best. That polarisation's ε₁ first rises through zero at 0.29 eV, but with an ε₂ of 72 that is too damped to count as a plasmon. The lowest zero that is sharp, or has little loss, is the plasmon at 19.00 eV.", "For light polarised along a, the ε₂ of the transitions between bands is already over 1 at 0.3 eV, the lowest energy that is looked at, so no onset is given. A clear window, in which it stays under 1 just above the plasmon, is looked for only where the plasmon lies under 5 eV.", "At 633 nm, depending on the polarisation, it reflects 56% along a, 58% along b and 59% along c, a contrast of 3 points.", "The absorption of a small sphere of it in water has no strong, clear peak between 0.5 and 5 eV, but rises to 56 μm² per μm³ by 5 eV. The sphere's plasmon needs ε₁ near −3.5 and a small ε₂.", "From 2.66 eV to 2.82 eV, ε₁ is negative for one polarisation and positive for another. But to count as hyperbolic it has to be larger in size than ε₂ in both, and no such range is 0.05 eV wide. Within that stretch it comes nearest at 2.72 eV, where ε is 1.6 + 30i along a, −0.18 + 32i along b and −1.6 + 31i along c."]}, "run_times": {"this_property": ["r²SCAN single point with independent-particle optics (12 atoms, 360 k-points, 180-point k-mesh for the optics, 179 bands, k·p interpolation between the k-points): 2.7 min on 4 vCPUs (AMD EPYC)."]}}